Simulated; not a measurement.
{"formula": "CuNiSbS3", "space_group": "P2_12_12_1", "property": "self-trapping of a carrier as a small polaron", "of": {"carrier": "electron"}, "method": {"name": "r²SCAN supercell at one k-point, searched from several distortions in PBEsol, with the carrier's self-interaction avoided by taking its energy from an orbital of the distorted, neutral cell and its forces from a run with a twentieth of it", "program": "VASP 6.6.1, with our DFT code for the permittivities", "known_error": "In 34 cases in oxides and halides, of which only three were free holes, it agreed with measurement on whether a carrier traps itself."}, "notes": ["A starting distortion around a single atom was calculated for Ni and Cu, and for no other element. The ions of Ni are kept low-spin, and the method hasn't been tested on them.", "Only a few of the crystal's bonds and sites were distorted, so a trap elsewhere isn't ruled out.", "The values leave out spin–orbit coupling.", "The remaining notes are on the crystal's structure and ground state.", "r²SCAN puts Cu's and Ag's filled d levels too high, so such a compound's gap is typically 0.6 to 1.1 eV too narrow, and can close."], "values": {"trapping_energy_eV": 0.0}, "structure": {"cell": {"a": 4.907, "b": 7.44, "c": 12.326}, "sites": [["Cu", "4a", 0.0201, 0.1209, 0.4366], ["Ni", "4a", 0.0081, 0.6291, 0.7488], ["Sb", "4a", 0.0458, 0.1275, 0.1331], ["S", "4a", 0.2146, 0.1253, 0.9094], ["S", "4a", 0.223, 0.6296, 0.9075], ["S", "4a", 0.2191, 0.3768, 0.7045]], "relaxed_in": "r²SCAN", "starting_structure": "a calculated one from the Materials Project"}, "ground_state": {"method": "r²SCAN", "program": "our DFT code", "energy_above_hull_meV_per_atom": 0, "magnetic_order": "none"}, "notes_on_the_results": {"notes": ["The supercell has 96 atoms, and its images lie 12.3 Å apart. In that cell, at one mean-value k-point, away from Γ, VASP relaxed three starting distortions with PBEsol, in which none bound the electron, and then the likeliest of them with r²SCAN. In r²SCAN, at that k-point, the undistorted cell's lowest empty orbital is 56% on Ni, 24% on S, 11% on Cu and 8% on Sb, counting only what lies within spheres about the atoms, which would miss much of it if it is s-like.", "No self-trapped electron was found. From the likeliest starting structure it spread too far to count as localised in both functionals, even when the forces that it exerts on the atoms were artificially increased. So the trapping energy is given as 0. A large polaron, wider than the cell, isn't ruled out."]}, "run_times": {"this_property": ["Our DFT code, r²SCAN single point (24 atoms, 24 k-points): 29 s on 4 vCPUs (AMD EPYC).", "Our DFT code, r²SCAN DFPT permittivity and Born charges with their ground state (24 atoms, 30 k-points): 20 min on 16 vCPUs (AMD EPYC).", "Our DFT code, r²SCAN DFPT Γ-point phonons with their ground state (24 atoms, 30 k-points): 3.2 h on 16 vCPUs (AMD EPYC).", "pydefect, finite-size charge corrections: 4 s on 4 vCPUs (AMD EPYC)."]}}